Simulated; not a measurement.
{"formula": "K3Ac3US8", "space_group": "R-3m", "property": "band gap", "method": {"name": "HSE06, without phonons or spin–orbit coupling", "program": "dft", "known_error": "We have no test on such magnets, and in our tests on four magnetic dioxides of actinides HSE06 missed the measured gap by 0.3 eV on average."}, "notes": ["Whether the gap is direct is judged in the zone of the magnetic cell, which is twice as large as the crystal's primitive cell and folds its bands.", "Spin–orbit coupling, which is left out, splits a partly filled f shell, and may change this gap markedly.", "The remaining notes are on the crystal's structure and ground state.", "A partly filled 5f shell has several states in r²SCAN, and a calculation can end in one that is up to 0.1 eV per atom above the lowest, with another gap and another ranking of the magnetic orders.", "The ground state's moments on uranium are the spins alone, without the orbital moments that spin–orbit coupling brings. The real moments on uranium, and their order, may be quite different, or they may vanish.", "r²SCAN puts the filled 5f levels of uranium too high and the empty ones too low, so the real gap may be much wider than r²SCAN's.", "r²SCAN+rVV10 can choose the wrong magnetic order, or give one to a crystal that really has none."], "structure": {"cell": {"a": 8.691, "c": 21.882}, "sites": [["K", "9d", 0.5, 0, 0.5], ["Ac", "9e", 0.5, 0, 0], ["U", "3a", 0, 0, 0], ["S", "6c", 0, 0, 0.2602], ["S", "18h", 0.1538, 0.8462, 0.0675]], "relaxed_in": "r²SCAN+rVV10", "starting_structure": "a calculated one from the Alexandria database"}, "values": {"band_gap_eV": 2.88, "gap_type": "indirect", "least_direct_gap_eV": 2.91, "band_gap_with_spin_orbit_eV": null}, "ground_state": {"method": "r²SCAN+rVV10", "program": "dft", "energy_above_hull_meV_per_atom": 54, "band_gap_eV": 0.96, "band_gap_with_spin_orbit_eV": 0.86, "magnetic_order": "antiferromagnetic", "kind_of_order_is_decided_in_this_method": false}, "notes_on_the_results": {"notes": ["HSE06 with spin–orbit coupling isn't set up here for magnets. The change that the coupling makes in r²SCAN+rVV10 would leave a gap of 2.78 eV, but what it does to this partly filled shell there needn't hold in HSE06."]}, "run_times": {"this_property": ["HSE06 single point with band energies, with its SCF unconverged (30 atoms, 4 k-points, bands at 3 k-points, spin-polarised): 4.0 min on 32 vCPUs (Intel Xeon).", "HSE06 single point with band energies, 2 runs (30 atoms, 4 k-points, bands at 3 k-points, spin-polarised): 20 to 52 min each on 32 vCPUs (Intel Xeon).", "PBEsol+U single point, with its SCF unconverged, 2 runs (30 atoms, 4 k-points, spin-polarised): 6.6 to 13 min each on 4 vCPUs (Intel Xeon).", "PBEsol+U single point (30 atoms, 4 k-points, spin-polarised): 4.3 min on 16 vCPUs (Intel Xeon).", "PBEsol+U single point (30 atoms, 4 k-points, spin-polarised): 72 s on 4 vCPUs (Intel Xeon).", "PBEsol+U search for the lowest filling of the orbitals (30 atoms, 4 k-points, spin-polarised, light settings): 14 min on 4 vCPUs (Intel Xeon).", "Together these used 44 vCPU-hours."]}}